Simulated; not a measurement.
{"material": "Hf0.5Zr0.5O2 with Lu on 6.25% of the cation sites and Ta on 6.25% of the cation sites, stress-free", "series": ["Hf0.5Zr0.5O2 with 2 X on cation sites and 2 Ta on cation sites, in a cell of 32 formula units, stress-free: the element X changes", "Hf0.5Zr0.5O2 with n Lu on cation sites and n Ta on cation sites, in a cell of 32 formula units, stress-free: the number n changes", "Fluorite oxides with 2 Lu on cation sites and 2 Ta on cation sites, in a cell of 32 formula units, stress-free: the host changes"], "method": "Plane-wave PAW DFT in our DFT code, with static nuclei, in a neutral periodic cell of 32 formula units, Hf14Zr14Lu2Ta2O64. Structures were searched with the learned potential PET-MAD, which also proposed the steps, and relaxed on r²SCAN+rVV10's forces at the k-point (¼, ¼, ¼). Values in r²SCAN, PBEsol and LDA are each relaxed again in that functional, on its own lattice, and HSE06's are single points on the r²SCAN+rVV10 structures. Energies, gaps and charges are taken on four k-points that include Γ, after a search for lower electronic states, which also tries spin in the main method, and in the others if the gap is narrow. A gap is between the last filled and the first empty level there, a defect's included. The smooth cutoff is centred at 570 eV, or 510 eV in HSE06. The cell's edges are free and its angles held. The polar phase's long axis is a, its polar and spacer layers alternate along b, and its polar axis is c. Space groups are those of the pure oxides. The starting state was tested for a plateau by relaxing its atoms further, towards 0.001 eV/Å, and then its cell if they moved, and any fall of over 0.5 meV per formula unit was kept. The reversed states and any minimum on a route weren't tested so. The cations are in one fixed quasi-random arrangement. Coordinations are Hoppe's effective ones, with their weighted bond lengths. The dopants' and vacancies' sites aren't searched again in the reversed state, so it can differ in energy. Uniform reversal is a climbing elastic band on which the rows of anions along c are held in step, as is the ions' net shift along a and b. The atoms are otherwise free. A barrier is its top over the starting state. That top wasn't tested for a second unstable direction, so a lower way may lie beside it. The polarisation is half the charge that a reversal moves along c, by Berry phases. Those phases, and the images' and the reversed state's energies, are at (¼, ¼, ¼). The steepest slope is the field along c at which the band's own path would run downhill throughout. Nothing is relaxed in a field, so it only estimates the intrinsic coercive field. Real films switch by nuclei and moving walls, at lower fields. The free path holds no atoms, and its barrier depends on the cell's size. It was searched with PET-MAD, on which its way between the saddles rests. The other methods have only the saddle that is highest in the main one.", "known_errors": ["The checks against measurements give mean differences, for r²SCAN+rVV10 unless another method is named. Our marks were set beforehand. A value's is in brackets, and changes between compositions or stresses have to be within 50% of their size, with 80% going the right way.", "The polarisation by the tetragonal route, against spontaneous ones inferred from Y-doped HfO2 films: 12% off on 3 values (mark 20%). This met our marks.", "That polarisation, against √3 times the remanent one of (111) HfO2 films with Ce, Y or Zr: 2.1 times as large on 5 values (mark 20%); the changes are 46% off; 2 of 2 go the right way. This missed our marks. A remanent value counts only the part of a film that is polar and switches.", "The steepest slope of a uniform reversal's energy against its polarisation, on the route where it's least, against the coercive fields along c of (111) HfO2 films with Ce, Y or Zr: 7.7 times as large on 5 values (mark 50%). This missed our marks. Films switch by nuclei and moving walls.", "Barriers have no measured values. Other dopants weren't checked, nor the effects of vacancies or strain.", "VASP's r²SCAN+rVV10 differs by 4% on 22 barriers (of 74 meV per formula unit on average).", "In undoped crystals, on 24 barriers (of 106 meV per formula unit on average), the differences from the RPA are 5% for r²SCAN+rVV10, 7% for r²SCAN, 5% for PBEsol, 9% for LDA and 12% for HSE06.", "The free path is searched twice, the second time harder, and the lower sound one is kept. ", "Our DFT code warns that the Berry phases' mesh is coarse, but 2×2×4 k-points changed 15 polarisations by 0.3% at most.", "Another quasi-random arrangement of the dopants changed 48 uniform barriers by 11% on average, and 37 meV per formula unit at most."], "doubts": ["Some of these results are doubtful; see the notes after them."], "starting_state": {"r²SCAN+rVV10": {"a_b_c_A": [5.25, 5.042, 5.065], "volume_per_cation_site_A3": 33.52, "by_element": {"Lu": {"coordination": 6.8, "bond_A": 2.226, "bader_charge_e": 2.22}, "Hf": {"coordination": 6.7, "bond_A": 2.132, "bader_charge_e": 2.73}, "Zr": {"coordination": 6.8, "bond_A": 2.145, "bader_charge_e": 2.69}, "Ta": {"coordination": 6.6, "bond_A": 2.046, "bader_charge_e": 3.04}, "O": {"coordination": 3.4, "bond_A": 2.134, "bader_charge_e": -1.35}}, "mean_anion_shifts_from_fluorite_A": {"tetragonal_along_a": 0.353, "polar_along_c": 0.287, "antipolar_along_c": 0.282}}, "gap_eV": {"r²SCAN+rVV10": 4.18, "HSE06": 5.33}}, "uniform_reversal": {"by the tetragonal structure": {"motion": "The threefold oxygens go back through their fluorite sites, and the same layers end polar.", "barrier_meV_per_formula_unit": {"r²SCAN+rVV10": 58.3, "r²SCAN": 57.0, "PBEsol": 55.8, "LDA": 52.1, "HSE06": 54.8}, "polarisation_uC_per_cm2": {"r²SCAN+rVV10": 53.6, "r²SCAN": 51.7, "PBEsol": 54.2, "LDA": 56.5}, "steepest_slope_as_a_field_there_and_back_MV_per_cm": {"r²SCAN+rVV10": [14.7, 13.4], "r²SCAN": [14.6, 12.6], "PBEsol": [14.7, 13.4], "LDA": [13.9, 14.1]}, "reversed_state's_energy_meV_per_formula_unit": {"r²SCAN+rVV10": -3.2, "r²SCAN": -3.2, "PBEsol": -3.0, "LDA": -3.0}, "r²SCAN+rVV10": {"tetragonal_minimum": "yes", "anions'_mean_travel_against_the_cations_A": 0.572, "effective_charge_of_an_anion_over_that_travel_e": -1.96, "images": {"charge_switched_uC_per_cm2": [0.0, 7.5, 14.6, 22.2, 31.2, 41.9, 55.7, 67.8, 75.5, 85.7, 93.3, 100.2, 107.3], "energy_meV_per_formula_unit": [0.0, 9.4, 30.1, 50.2, 58.3, 52.1, 45.0, 49.6, 52.2, 42.0, 22.9, 4.8, -3.2], "largest_force_left_eV_per_A": 0.04}}, "top": {"r²SCAN+rVV10": {"a_b_c_A": [5.225, 5.075, 5.076], "volume_per_cation_site_A3": 33.65, "by_element": {"Lu": {"coordination": 7.1, "bond_A": 2.254, "bader_charge_e": 2.24}, "Hf": {"coordination": 6.2, "bond_A": 2.119, "bader_charge_e": 2.73}, "Zr": {"coordination": 6.4, "bond_A": 2.142, "bader_charge_e": 2.7}, "Ta": {"coordination": 5.1, "bond_A": 1.975, "bader_charge_e": 3.01}, "O": {"coordination": 3.1, "bond_A": 2.124, "bader_charge_e": -1.35}}, "mean_anion_shifts_from_fluorite_A": {"tetragonal_along_a": 0.298, "polar_along_c": 0.112, "antipolar_along_c": 0.077}}, "gap_eV": {"r²SCAN+rVV10": 4.26, "HSE06": 5.46}}}, "with the layers changing roles": {"motion": "The spacer layers turn polar as the polar ones turn into spacers. Halfway is the Pbcn structure, or the tetragonal one where the antipolar shift vanishes.", "barrier_meV_per_formula_unit": {"r²SCAN+rVV10": 88.8, "r²SCAN": 60.6, "PBEsol": 87.8, "LDA": 136.1, "HSE06": 45.8}, "HSE06_along_the_band": {"about": "The r²SCAN+rVV10 top is image 8, where the start is 0. HSE06 was run on each inner image whose r²SCAN+rVV10 energy over the start is positive and exceeds 80% of HSE06's at that top, and its highest counts as its top. Its own path wasn't relaxed.", "energy_by_image_meV_per_formula_unit": {"2": 30.5, "3": 44.9, "4": 38.4, "5": 22.8, "7": 23.4, "8": 40.5, "9": 45.8, "10": 29.9}}, "another_way": "In r²SCAN+rVV10 this band keeps an antipolar shift halfway, as the Pbcn structure does. A second band to the same state, begun by the tetragonal structure, has a barrier of 56.8 meV per formula unit. So this route's other values aren't for the lowest way to that state.", "polarisation_uC_per_cm2": {"r²SCAN+rVV10": 53.7, "r²SCAN": 51.8, "PBEsol": 54.3, "LDA": 56.6}, "steepest_slope_as_a_field_there_and_back_MV_per_cm": {"r²SCAN+rVV10": [15.0, 15.2], "r²SCAN": [12.2, 12.0], "PBEsol": [14.9, 14.9], "LDA": [19.5, 19.4]}, "reversed_state's_energy_meV_per_formula_unit": {"r²SCAN+rVV10": -1.8, "r²SCAN": -1.8, "PBEsol": -1.8, "LDA": -1.6}, "antipolar_shift_near_halfway_A": {"r²SCAN+rVV10": 0.39, "r²SCAN": 0.4, "PBEsol": 0.39, "LDA": 0.34}, "r²SCAN+rVV10": {"anions'_mean_travel_against_the_cations_A": 0.573, "effective_charge_of_an_anion_over_that_travel_e": -1.96, "images": {"charge_switched_uC_per_cm2": [0.0, 10.5, 22.2, 33.4, 43.6, 49.4, 53.6, 57.4, 63.4, 73.5, 84.8, 96.9, 107.4], "energy_meV_per_formula_unit": [0.0, 14.8, 49.8, 78.4, 87.7, 83.9, 80.3, 84.3, 88.9, 79.1, 49.2, 12.9, -1.8], "largest_force_left_eV_per_A": 0.04}}, "top": {"r²SCAN+rVV10": {"a_b_c_A": [5.547, 5.018, 5.142], "volume_per_cation_site_A3": 35.79, "by_element": {"Lu": {"coordination": 6.0, "bond_A": 2.203, "bader_charge_e": 2.23}, "Hf": {"coordination": 5.7, "bond_A": 2.082, "bader_charge_e": 2.73}, "Zr": {"coordination": 5.7, "bond_A": 2.097, "bader_charge_e": 2.7}, "Ta": {"coordination": 5.6, "bond_A": 1.985, "bader_charge_e": 3.05}, "O": {"coordination": 2.8, "bond_A": 2.086, "bader_charge_e": -1.35}}, "mean_anion_shifts_from_fluorite_A": {"tetragonal_along_a": 0.492, "polar_along_c": -0.06, "antipolar_along_c": 0.313}}, "gap_eV": {"r²SCAN+rVV10": 4.59, "HSE06": 5.8}}}, "across the cation planes": {"motion": "The threefold oxygens go on through a plane of cations, by the Pbcm structure. That moves charge the opposite way to the other two routes.", "barrier_meV_per_formula_unit": {"r²SCAN+rVV10": 146.3, "r²SCAN": 159.0, "PBEsol": 149.6, "LDA": 146.8, "HSE06": 177.6}, "polarisation_uC_per_cm2": {"r²SCAN+rVV10": 67.3, "r²SCAN": 68.6, "PBEsol": 66.9, "LDA": 66.7}, "steepest_slope_as_a_field_there_and_back_MV_per_cm": {"r²SCAN+rVV10": [16.0, 15.9], "r²SCAN": [17.0, 16.9], "PBEsol": [16.7, 16.7], "LDA": [16.9, 17.0]}, "reversed_state's_energy_meV_per_formula_unit": {"r²SCAN+rVV10": 0.1, "r²SCAN": 0.2, "PBEsol": 0.1, "LDA": 0.0}, "r²SCAN+rVV10": {"anions'_mean_travel_against_the_cations_A": 0.693, "effective_charge_of_an_anion_over_that_travel_e": -2.03, "images": {"charge_switched_uC_per_cm2": [0.0, 8.5, 19.6, 33.6, 49.7, 66.9, 85.8, 102.3, 115.7, 126.2, 134.5], "energy_meV_per_formula_unit": [0.0, 9.6, 40.9, 87.7, 129.7, 146.2, 127.1, 83.0, 38.4, 9.3, 0.1], "largest_force_left_eV_per_A": 0.04}}, "top": {"r²SCAN+rVV10": {"a_b_c_A": [5.277, 4.992, 4.969], "volume_per_cation_site_A3": 32.72, "by_element": {"Lu": {"coordination": 6.4, "bond_A": 2.223, "bader_charge_e": 2.21}, "Hf": {"coordination": 6.2, "bond_A": 2.12, "bader_charge_e": 2.72}, "Zr": {"coordination": 6.1, "bond_A": 2.127, "bader_charge_e": 2.68}, "Ta": {"coordination": 5.8, "bond_A": 1.998, "bader_charge_e": 3.02}, "O": {"coordination": 3.0, "bond_A": 2.105, "bader_charge_e": -1.34}}, "mean_anion_shifts_from_fluorite_A": {"tetragonal_along_a": 0.369, "polar_along_c": 0.619, "antipolar_along_c": 0.619}}, "gap_eV": {"r²SCAN+rVV10": 4.16, "HSE06": 5.24}}}}, "easiest_uniform_route": {"r²SCAN+rVV10": "with the layers changing roles or by the tetragonal structure (within 2 meV)", "note": "r²SCAN+rVV10 counts the second band with the layers changing roles. The other methods have only the first bands."}, "lowest_free_path_found": {"search": "PET-MAD relaxed 14 paths, towards 3 reversed states. The one that was kept, by its r²SCAN+rVV10 top, began as the route by the tetragonal structure, taken as a moving front. It has 2 high summits in PET-MAD, of which r²SCAN+rVV10 refined 1. No path began from the second, lower band with the layers changing roles, which might have led to a lower one.", "barrier_meV_per_formula_unit": {"r²SCAN+rVV10": 53.1, "r²SCAN": 51.7, "PBEsol": 51.1, "LDA": 49.0, "HSE06": 49.6}, "note": "Its rows of oxygen are in step at its top, as at a saddle of uniform reversal, though a single atom can lead the motion there. That top is lower than the bands above found.", "r²SCAN+rVV10": {"barrier_eV_per_cell": 1.7, "rows_of_oxygen_at_the_top": {"under a fifth of the way": 0, "on their way": 8, "over four fifths of the way": 0}}, "top": {"r²SCAN+rVV10": {"a_b_c_A": [5.22, 5.074, 5.077], "volume_per_cation_site_A3": 33.61, "by_element": {"Lu": {"coordination": 7.1, "bond_A": 2.254, "bader_charge_e": 2.23}, "Hf": {"coordination": 6.3, "bond_A": 2.123, "bader_charge_e": 2.73}, "Zr": {"coordination": 6.5, "bond_A": 2.144, "bader_charge_e": 2.7}, "Ta": {"coordination": 5.4, "bond_A": 1.987, "bader_charge_e": 3.02}, "O": {"coordination": 3.2, "bond_A": 2.128, "bader_charge_e": -1.35}}, "mean_anion_shifts_from_fluorite_A": {"tetragonal_along_a": 0.295, "polar_along_c": 0.109, "antipolar_along_c": 0.079}}, "gap_eV": {"r²SCAN+rVV10": 4.32, "HSE06": 5.5}}}, "changes": {"from": "Hf0.5Zr0.5O2, stress-free", "the barrier to uniform reversal by the tetragonal structure, in meV per formula unit": {"r²SCAN+rVV10": -3.9, "r²SCAN": -4.1, "PBEsol": -3.4, "LDA": -4.8, "HSE06": -4.6, "methods_agree_on_the_sign": "yes"}, "the barrier to uniform reversal with the layers changing roles, in meV per formula unit": {"r²SCAN+rVV10": -9.5, "r²SCAN": -9.5, "PBEsol": -9.5, "LDA": -8.6, "HSE06": -8.5, "methods_agree_on_the_sign": "yes"}, "the barrier to uniform reversal across the cation planes, in meV per formula unit": {"r²SCAN+rVV10": -1.9, "r²SCAN": -2.8, "PBEsol": -2.8, "LDA": -1.5, "HSE06": -3.9, "methods_agree_on_the_sign": "too close to tell"}, "the barrier on the lowest free path found, in meV per formula unit": {"methods_agree_on_the_sign": "yes", "note": "The two paths lead to different reversed states, by different routes, which the methods can rank differently. The two paths differ in kind, as only one has its rows in step at its top."}, "the polarisation that reverses by the tetragonal structure, in μC/cm²": {"r²SCAN+rVV10": -0.2, "r²SCAN": -0.3, "PBEsol": -0.3, "LDA": -0.2, "methods_agree_on_the_sign": "too close to tell"}, "the polarisation that reverses across the cation planes, in μC/cm²": {"r²SCAN+rVV10": 0.0, "r²SCAN": 0.1, "PBEsol": -0.1, "LDA": 0.0, "methods_agree_on_the_sign": "too close to tell"}}, "r²SCAN+rVV10_structure_at_the_top_by_the_tetragonal_structure": {"cell_A": [[10.451, 0.0, 0.0], [0.0, 10.15, 0.0], [0.0, 0.0, 10.152]], "fractional_positions": {"Lu": "0.0069 0.0013 0.0165; 0.5070 0.4965 0.5170", "Hf": "0.0087 0.0072 0.5107; 0.0003 0.2467 0.7599; 0.0070 0.5049 0.5096; 0.9913 0.7508 0.2641; 0.2575 0.2500 0.5101; 0.2544 0.7480 0.5088; 0.4940 0.2488 0.2635; 0.4906 0.2463 0.7620; 0.5064 0.5062 0.0123; 0.5037 0.7476 0.2600; 0.7489 0.0047 0.7641; 0.7583 0.2474 0.0088; 0.7568 0.2467 0.5158; 0.7594 0.7546 0.0122", "Zr": "0.9941 0.2499 0.2611; 0.9997 0.5009 0.0110; 0.9906 0.7493 0.7630; 0.2479 0.9998 0.2586; 0.2425 0.0017 0.7593; 0.2537 0.2434 0.0080; 0.2417 0.5046 0.7629; 0.2550 0.7500 0.0149; 0.5078 0.0043 0.0115; 0.5029 0.0019 0.5081; 0.7443 0.0090 0.2614; 0.7419 0.5025 0.2626; 0.7482 0.4971 0.7620; 0.7553 0.7451 0.5109", "Ta": "0.2454 0.5047 0.2598; 0.4945 0.7469 0.7580", "O": "0.1478 0.1306 0.1432; 0.1041 0.1411 0.3928; 0.1480 0.1301 0.6370; 0.1110 0.1366 0.8866; 0.0897 0.3865 0.1518; 0.1645 0.3945 0.3944; 0.0955 0.3800 0.6414; 0.1566 0.3846 0.8986; 0.1542 0.6208 0.1417; 0.1031 0.6364 0.3873; 0.1474 0.6304 0.6359; 0.0985 0.6310 0.8906; 0.1057 0.8710 0.1591; 0.1621 0.8943 0.4122; 0.0856 0.8880 0.6569; 0.1634 0.8821 0.9020; 0.3964 0.1277 0.1366; 0.3525 0.1083 0.3918; 0.3963 0.1230 0.6360; 0.3567 0.1109 0.8889; 0.3308 0.3718 0.1614; 0.4066 0.3484 0.4085; 0.3430 0.3680 0.6577; 0.4125 0.3566 0.9136; 0.3977 0.6183 0.1502; 0.3433 0.6056 0.3921; 0.3962 0.6289 0.6511; 0.3496 0.6098 0.9006; 0.3538 0.8742 0.1407; 0.4089 0.8534 0.4002; 0.3403 0.8665 0.6482; 0.4162 0.8555 0.8939; 0.6442 0.1347 0.1336; 0.6015 0.1297 0.3832; 0.6484 0.1192 0.6313; 0.6064 0.1396 0.8853; 0.5807 0.3945 0.1647; 0.6629 0.3816 0.4058; 0.6015 0.3747 0.6659; 0.6624 0.4018 0.9209; 0.6480 0.6329 0.1335; 0.6068 0.6355 0.3861; 0.6465 0.6331 0.6461; 0.5926 0.6462 0.8875; 0.5968 0.8879 0.1566; 0.6596 0.8896 0.4095; 0.5822 0.8796 0.6628; 0.6622 0.8979 0.9119; 0.8890 0.1272 0.1440; 0.8539 0.1171 0.3954; 0.8999 0.1162 0.6428; 0.8550 0.1225 0.8868; 0.8395 0.3724 0.1470; 0.9115 0.3654 0.4035; 0.8467 0.3619 0.6523; 0.9077 0.3652 0.8971; 0.9000 0.6253 0.1384; 0.8551 0.6174 0.3894; 0.8979 0.6147 0.6391; 0.8463 0.6180 0.8919; 0.8456 0.8683 0.1574; 0.9120 0.8632 0.4089; 0.8329 0.8606 0.6574; 0.9037 0.8602 0.9020"}}, "notes_on_the_results": {"doubts": ["In LDA the band with the layers changing roles turns sharply at its highest image, which thus wasn't climbing when the band ended. So that barrier is only that image's height, and may be no saddle's."]}, "run_times": ["tighter r²SCAN+rVV10 relaxations of the phases in our DFT code, 14 runs (96 atoms): 56 to 298 s each on 8 vCPUs (AMD EPYC, Intel Xeon).", "one route's r²SCAN+rVV10 relaxations and elastic bands in our DFT code, with starts and steps from PET-MAD, 4 runs (96 atoms): 606 to 2,046 s each on 8 vCPUs (AMD EPYC, Intel Xeon).", "a search for paths with PET-MAD, and its r²SCAN+rVV10 saddles in our DFT code, 2 runs (96 atoms): 805 to 1,227 s each on 16 vCPUs (Intel Xeon, Intel Xeon 6975P-C).", "r²SCAN+rVV10 single points in our DFT code, with a search for lower electronic states and Bader charges (96 atoms): 687 s on 16 vCPUs (AMD EPYC).", "the phases, bands and saddle relaxed again in r²SCAN, in our DFT code, with steps from PET-MAD (96 atoms): 2,063 s on 8 vCPUs (AMD EPYC).", "tighter r²SCAN relaxations of the phases in our DFT code (96 atoms): 357 s on 8 vCPUs (AMD EPYC).", "r²SCAN single points in our DFT code, with a search for lower electronic states (96 atoms): 944 s on 16 vCPUs (Intel Xeon Platinum 8124M).", "the phases, bands and saddle relaxed again in PBEsol, in our DFT code, with steps from PET-MAD (96 atoms): 3,448 s on 8 vCPUs (Intel Xeon).", "tighter PBEsol relaxations of the phases in our DFT code (96 atoms): 245 s on 8 vCPUs (AMD EPYC).", "PBEsol single points in our DFT code, with a search for lower electronic states (96 atoms): 101 s on 16 vCPUs (AMD EPYC).", "the phases, bands and saddle relaxed again in LDA, in our DFT code, with steps from PET-MAD (96 atoms): 3,658 s on 8 vCPUs (Intel Xeon).", "tighter LDA relaxations of the phases in our DFT code (96 atoms): 163 s on 8 vCPUs (AMD EPYC).", "LDA single points in our DFT code, with a search for lower electronic states (96 atoms): 151 s on 16 vCPUs (Intel Xeon).", "HSE06 single points in our DFT code, with a search for lower electronic states, 2 runs (96 atoms): 80 to 90 s each on one H100.", "r²SCAN+rVV10 single points in our DFT code, with a search for lower electronic states and Berry phases (96 atoms): 1,120 s on 16 vCPUs (AMD EPYC).", "r²SCAN single points in our DFT code, with a search for lower electronic states and Berry phases (96 atoms): 920 s on 16 vCPUs (AMD EPYC).", "PBEsol single points in our DFT code, with a search for lower electronic states and Berry phases (96 atoms): 470 s on 16 vCPUs (AMD EPYC).", "LDA single points in our DFT code, with a search for lower electronic states and Berry phases (96 atoms): 361 s on 16 vCPUs (Intel Xeon).", "r²SCAN+rVV10 single points in our DFT code, with a search for lower electronic states, 3 runs (96 atoms): 137 to 317 s each on 16 vCPUs (AMD EPYC, Intel Xeon, Intel Xeon 6975P-C)."]}